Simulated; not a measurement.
{"title": "Infrared bands before and after a step. Dissociative adsorption, on bare InAs(110): MoO₂Cl₂ dissociates at its bond to Cl", "sort": "dissociative adsorption", "process": "Steps of this sort occur in chemical vapour and atomic layer deposition. These molecules and this surface are one of many combinations that were calculated for comparison, and need not be a working process.", "equation": "MoO₂Cl₂ → MoO₂Cl* + Cl*", "notation": "A star marks what is bound to the surface.", "surface": "bare InAs(110)", "molecules": ["MoO₂Cl₂, dichlorodioxomolybdenum"], "series": [{"series": "on several surfaces: MoO₂Cl₂ dissociates at its bond to Cl", "what_changes": "the surface", "here": "bare InAs(110)"}], "method": {"structures": "The slab was cut from the bulk crystal, with 5 atomic layers and a bare, relaxed back. The lowest 2 are held. The cell has r²SCAN+rVV10's own lattice constants. A learned potential (or in a few steps a rule) proposed the step's product, and r²SCAN+rVV10 in our DFT code relaxed it and the surface before the step. Lower forms may exist. The periodic cell is 12.90 by 12.16 Å at 90°, with about 10 Å of vacuum along z. For this record each method relaxed all but the 24 held atoms again, in that same cell, by our quasi-Newton optimiser on VASP's forces, to 0.015 eV/Å unless a doubt says otherwise.", "dft": "Plane-wave PAW DFT in VASP 6.6.1, with a cutoff of 520 eV, a 2×2 mesh of k-points shifted from Γ by 0.5 and 0.5 of a step, Gaussian smearing of 0.01 eV, a dipole correction, and no spin unless a note says so. The slab's As has no semicore shells, but for some or all of the atoms that move. A value is r²SCAN+rVV10's unless it names another method.", "vibrations": "Each method's force constants are from central differences of its forces, at ±0.03 Å, or ±0.015 Å for an H on C, N, O, F or another H. Only the atoms whose positions are listed move: the added and the reacting groups, some other groups whose bond to H the step stretches, shortens or turns, and some of the atoms that hold them. The others are held in place, and atoms that a translation of the slab relates share their constants.", "bands": "A band gathers nearby modes with one assignment, and gives their summed intensity and their mean wavenumber, weighted by the intensities of r²SCAN+rVV10's modes. Another method's modes, and those with every moving H replaced by D, are matched by overlap, and left out where that is poor. Modes under 300 cm⁻¹ aren't given, nor the slab's own, nor most that are dark because like groups move out of phase. A band's coupling is the kinetic energy that the held neighbours would have as free masses, as a share of its own. It's stated from 4%, where the band is less sure, and the band is left out from 8%, or from 30% for a ligand's own motion. Some that are given still lie among the slab's own phonons, and would mix with them.", "assignments": "Our code makes the assignments, by each bond's share of the potential energy and the bends' kinetic energies. Shares are rough for bends, and for bonds in a ring or a bridge, so a name with a share under half is unsure too. “On” lists a group's bonded neighbours, and a dash says nothing of a bond's order. Symmetric and antisymmetric compare a bridge's bonds to like atoms, and otherwise the like bonds of the atom that is named first. A skeletal bend changes the directions of the named atom's bonds to heavy atoms. Its share is scaled down above 1100 cm⁻¹, where such motion is mostly recoil. A force constant is the Cartesian one between the bond's two atoms, along the bond, and not a valence one.", "intensities": "An intensity is the usual double-harmonic one, per mole of cells, for only the named directions of the field. The normal one is from the slope of the whole cell's dipole, so it includes the slab's screening, and is that for a field in the vacuum. That slope is found from the forces in fields of ±0.1 V/Å. The in-plane one sums both directions, from PBEsol's Born charges by perturbation theory, with no dipole correction. These are rough on so few k-points, and what their sum misses zero by is taken off the slab's own heavy atoms. "}, "known_errors": ["Against 31 measured bands of groups on semiconductors, r²SCAN+rVV10's wavenumbers (with anharmonicity for stretches of H, and otherwise harmonic) are a median 0.6% off, or 12 cm⁻¹, with 12 too high. 30 are within 6%, and the worst is 7% off. Of 23 differences of 20 cm⁻¹ or more between like bands, 23 have the right sign, and their median error is 30%. That passed our marks, which were a median of 2.5%, nine in ten within 6%, four signs in five, and differences to 50%.", "Intensities weren't checked on surfaces. In 21 measured bands of 8 small gases, r²SCAN+rVV10's are a median 18% off, and lie between 0.7 and 1.6 times the measured ones, which are themselves unsure by 10 to 20%.", "On 10 structures, letting one more shell of atoms move moved the bands above 1200 cm⁻¹ by a median of under 0.1% (at most 0.9%), and moved or split the lower ones by a median 0.7% (at most 7.4%). The former's intensities of over 10 km/mol changed by a median of under 1% (at most 87%).", "On 10 structures, a cutoff of 800 eV with finer grids (or on a metal a finer k-mesh and semicore shells) moved the bands above 1200 cm⁻¹ by a median 0.4% (at most 0.9%), and moved or split the lower ones by a median 0.2% (at most 2.1%). The former's intensities of over 10 km/mol changed by a median 3% (at most 25%).", "Wavenumbers are unscaled, and are for this one structure at rest, with its periodic images moving in phase. Overtones, Fermi resonances, line widths, temperature, other conformers and sites, and coupling to groups that are held are all left out."], "after_the_step": {"moving_atoms": "In₃MoAsO₂Cl₂", "modes_given": "5 of 27", "bands": [{"assignment": "symmetric Mo–O stretch of O on In and Mo", "at": "O62 O63", "modes": 1, "harmonic_per_cm": {"r²SCAN+rVV10": 905, "rev-vdW-DF2": 874, "PBEsol": 891}, "normal_intensity_km_per_mol": {"r²SCAN+rVV10": 0.1, "rev-vdW-DF2": 0.0, "PBEsol": 0.0}, "in_plane_intensity_km_per_mol": {"PBEsol": 800}, "bond_Å": {"r²SCAN+rVV10": 1.721, "rev-vdW-DF2": 1.733, "PBEsol": 1.724}, "force_constant_eV_per_Å2": 39.2}, {"assignment": "antisymmetric Mo–O stretch of O on In and Mo", "at": "O62 O63", "modes": 1, "harmonic_per_cm": {"r²SCAN+rVV10": 870, "rev-vdW-DF2": 843, "PBEsol": 859}, "normal_intensity_km_per_mol": {"r²SCAN+rVV10": 0.0, "rev-vdW-DF2": 0.0, "PBEsol": 0.0}, "in_plane_intensity_km_per_mol": {"PBEsol": 400}, "bond_Å": {"r²SCAN+rVV10": 1.721, "rev-vdW-DF2": 1.733, "PBEsol": 1.724}, "force_constant_eV_per_Å2": 39.2}, {"assignment": "Mo–Cl stretch of Cl on Mo", "at": "Cl65", "modes": 1, "harmonic_per_cm": {"r²SCAN+rVV10": 446, "rev-vdW-DF2": 430, "PBEsol": 441}, "normal_intensity_km_per_mol": {"r²SCAN+rVV10": 44, "rev-vdW-DF2": 38, "PBEsol": 38}, "in_plane_intensity_km_per_mol": {"PBEsol": 1.3}, "bond_Å": {"r²SCAN+rVV10": 2.239, "rev-vdW-DF2": 2.25, "PBEsol": 2.232}, "force_constant_eV_per_Å2": 17.2}, {"assignment": "skeletal bend at Mo, mixed with other motions", "modes": 1, "harmonic_per_cm": {"r²SCAN+rVV10": 331, "rev-vdW-DF2": 316, "PBEsol": 322}, "normal_intensity_km_per_mol": {"r²SCAN+rVV10": 1.5, "rev-vdW-DF2": 1.1, "PBEsol": 1.4}, "in_plane_intensity_km_per_mol": {"PBEsol": 67}}, {"assignment": "In–Cl stretch of Cl on In", "at": "Cl64", "modes": 1, "harmonic_per_cm": {"r²SCAN+rVV10": 320, "rev-vdW-DF2": 301, "PBEsol": 313}, "normal_intensity_km_per_mol": {"r²SCAN+rVV10": 6.1, "rev-vdW-DF2": 5.4, "PBEsol": 5.5}, "in_plane_intensity_km_per_mol": {"PBEsol": 71}, "bond_Å": {"r²SCAN+rVV10": 2.385, "rev-vdW-DF2": 2.409, "PBEsol": 2.382}, "force_constant_eV_per_Å2": 9.3}], "agreement": "rev-vdW-DF2's wavenumbers lie a mean 4.1% below r²SCAN+rVV10's, and it agrees on the order of 3 of 3 pairs of bands 20 to 200 cm⁻¹ apart. PBEsol's wavenumbers lie a mean 1.8% below r²SCAN+rVV10's, and it agrees on the order of 3 of 3 pairs of bands 20 to 200 cm⁻¹ apart.", "positions_Å": "In49 4.04 0.07 13.55; In50 4.37 6.33 13.35; In52 8.55 6.32 13.33; As55 6.43 1.57 13.48; Mo61 6.50 3.47 15.03; O62 5.10 4.42 14.68; O63 7.90 4.41 14.69; Cl64 4.68 -1.19 15.47; Cl65 6.48 2.67 17.12"}, "notes": ["No bands were calculated before the step, where the reacting site has only bare atoms."], "run_times": ["r²SCAN+rVV10 relaxation in VASP, after a rough warm-up in PBEsol (65 atoms): 4,895 s on 32 vCPUs (AMD EPYC).", "r²SCAN+rVV10 force constants and dipole derivatives by finite differences in VASP, after a rough warm-up in PBEsol, 3 runs (65 atoms): 3,178 to 12,526 s each on 32 vCPUs (AMD EPYC).", "r²SCAN+rVV10 forces in two fields along the normal in VASP, after a rough warm-up in PBEsol (65 atoms): 3,043 s on 32 vCPUs (AMD EPYC).", "rev-vdW-DF2 relaxation in VASP, after a rough warm-up in PBEsol (65 atoms): 4,384 s on 16 vCPUs (Intel Xeon).", "rev-vdW-DF2 force constants and dipole derivatives by finite differences in VASP, after a rough warm-up in PBEsol, 2 runs (65 atoms): 4,551 to 21,295 s each on 16 vCPUs (AMD EPYC).", "rev-vdW-DF2 forces in two fields along the normal in VASP, after a rough warm-up in PBEsol (65 atoms): 2,025 s on 16 vCPUs (Intel Xeon).", "PBEsol relaxation in VASP, after a rough warm-up in PBEsol (65 atoms): 1,810 s on 16 vCPUs (AMD EPYC).", "PBEsol force constants and dipole derivatives by finite differences in VASP, after a rough warm-up in PBEsol, 2 runs (65 atoms): 2,716 to 14,132 s each on 16 vCPUs (AMD EPYC).", "PBEsol Born charges by perturbation theory in VASP, after a rough warm-up in PBEsol (65 atoms): 11,235 s on 16 vCPUs (AMD EPYC).", "PBEsol forces in two fields along the normal in VASP, after a rough warm-up in PBEsol (65 atoms): 1,220 s on 16 vCPUs (AMD EPYC)."]}